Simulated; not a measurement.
{"formula": "RbNiBr3", "space_group": "P6_3/mmc", "property": "magnetic ground state among collinear orders", "method": {"name": "r²SCAN+U+rVV10 (U = 2.4 eV on Ni)", "program": "dft", "known_error": "On oxides and halides with a U in our tests, it told rightly whether a magnet has a net moment or is an antiferromagnet in 158 of 184, missed measured ordered moments by 0.3 μB on average, and gave an order to 10 of 11 that really have none. Its competing phases and elements may have used one too. Put on one zero, their energies agreed within 0.13 meV per atom in nine of ten, but about one magnetic run in fifty ended in another state."}, "notes": ["The moments are spins alone, and a site's is that within a sphere whose radius is about 0.4 of its atom's shortest bond.", "In our tests on five chlorides and bromides, the gap in r²SCAN with a U was up to 1.5 eV too narrow."], "caution": "Some of these results are doubtful; see the notes after them.", "values": {"magnetic_order": "antiferromagnetic", "kind_of_order_is_decided_in_this_method": true, "net_moment_μB_per_formula_unit": 0.0, "site_moments_μB": {"Ni": [1.62, -1.62]}, "list_of_orders": [{"order": "the ground state's order (spins opposed in all of the Ni–Ni pairs at 3.09 Å and 2/3 at 7.28 Å)", "energy_meV_per_magnetic_atom": -10.1}, {"order": "spins opposed in all of the Ni–Ni pairs at 3.09 Å and none at 7.28 Å", "energy_meV_per_magnetic_atom": -7.4}, {"order": "spins opposed in half of the Ni–Ni pairs at 3.09 Å and 2/3 at 7.28 Å", "energy_meV_per_magnetic_atom": -6.8}, {"order": "spins opposed in none of the Ni–Ni pairs at 3.09 Å and 2/3 at 7.28 Å", "energy_meV_per_magnetic_atom": -3.9}, {"order": "parallel spins", "energy_meV_per_magnetic_atom": 0}]}, "structure": {"cell": {"a": 7.283, "c": 6.185}, "sites": [["Rb", "2c", "1/3", "2/3", 0.25], ["Ni", "2a", 0, 0, 0], ["Br", "6h", 0.8385, 0.677, 0.25]], "relaxed_in": "r²SCAN+U+rVV10 (U = 2.4 eV on Ni)", "starting_structure": "a measured one from the Crystallography Open Database"}, "measured": ["The measured magnetic order is antiferromagnetic, in a triangular pattern (quoted by Collins and Petrenko, arXiv:cond-mat/9706153, 1997).", "A real order can be non-collinear, or repeat over a longer distance than any of the few arrangements that are calculated."], "ground_state": {"method": "r²SCAN+U+rVV10", "program": "dft", "energy_above_hull_meV_per_atom": 0}, "notes_on_the_results": {"notes": ["By their coarse meshes of k-points, the list's energies can be several meV off.", "Spins are opposed in all of the Ni–Ni pairs at 3.09 Å. The spins form alternating (102) layers, 2.8 Å apart.", "This is the lowest state found from seven collinear starts. The list's distances and energies, per Ni, are from rougher runs with fewer k-points, on the structure relaxed from parallel spins. With the full k-points, and relaxed only where that promised a gain, this state lies 10.1 meV per Ni below parallel spins. Relaxing this order promised next to no gain, so its structure is the one to which the parallel start relaxed. The list leaves out further states, from −3.5 up."]}}